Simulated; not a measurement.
{"formula": "Cs2PdH2", "space_group": "Pnnm", "property": "Bader charges", "method": {"name": "r²SCAN+rVV10, with Bader's analysis of the density", "program": "our DFT code", "known_error": "In our tests on over 100 crystals, our DFT code's and VASP's mean charges of an element differed by 0.01 e in the median, and by about 0.3 e at most, in perchlorates, where our DFT code's match a calculation with all the electrons."}, "notes": ["A Bader charge is not an oxidation state: in a salt it's usually smaller, and in an alloy it also counts how the atoms share the space.", "Our own script averages the atoms' charges, and gives any maximum of the density on a bond between two like atoms of a non-metal or metalloid to those atoms.", "The remaining notes are on the crystal's structure and ground state.", "The gap in r²SCAN+rVV10 is typically 20 to 30% too narrow, by our tests."], "values": {"mean_charges_e": {"Cs": 0.75, "Pd": -0.57, "H": -0.46}, "mean_basin_volumes_Å3": {"Cs": 40.6, "Pd": 36.8, "H": 12.1}}, "structure": {"cell": {"a": 6.09, "b": 8.265, "c": 6.064}, "sites": [["Cs", "4g", 0.4515, 0.2522, 0], ["Pd", "2a", 0, 0, 0], ["H", "4g", 0.0569, 0.8017, 0]], "relaxed_in": "r²SCAN+rVV10", "starting_structure": "a calculated one from the Alexandria database"}, "ground_state": {"method": "r²SCAN+rVV10", "program": "our DFT code", "energy_above_hull_meV_per_atom": 26, "magnetic_order": "none"}, "notes_on_the_results": {"notes": ["The basins leave out 7% of the cell, where the density is under 0.001 electrons per bohr³.", "The remaining notes are on the crystal's structure and ground state.", "The crystal's relaxation began in space group P2_1/c with 10 atoms in the primitive cell, and ended within 0.03 Å of the higher symmetry of space group Pnnm.", "Started from a learned potential's guess instead, DFT relaxes the crystal into another form, with space group Pnnm and 31.42 Å³ per atom, which is 5 meV per atom lower.", "The crystal lies 26 meV per atom above another structure of this formula, one built by analogy with a form of Na₂PdH₂, in space group I4/mmm."]}, "run_times": {"this_property": ["Our DFT code, r²SCAN+rVV10 single point with Bader charges (10 atoms, 144 k-points): 10 s on 16 vCPUs (Intel Xeon)."]}}